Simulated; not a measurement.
{"formula": "RaF2", "space_group": "Fm-3m", "property": "large polarons", "method": {"name": "r²SCAN, by Fröhlich's model and Feynman's solution of it, from the band masses, the Born charges and the vibrations at Γ", "program": "dft", "known_error": "In our tests on six simple semiconductors and halides, the electrons' coupling lay within 20% of the value that follows from measurements in five (listed by Devreese, arXiv:cond-mat/0004497) and was half of it in CuCl (whose measured phonon we took from memory), and holes, edges of d or f bands and compounds of Pb, Bi or Po weren't tested."}, "notes": ["Masses are in electron masses, at the polar phonons' energy from each band edge, and α is the Fröhlich coupling. The model leaves out short-range forces, which can trap a carrier whatever its α.", "Here k is in the reciprocal vectors of the cell that is given.", "The values leave out spin–orbit coupling.", "The remaining notes are on the crystal's structure and ground state.", "Nearly all the compounds of Ra from which the hull is built are copies of like elements' compounds, so a missing competing phase is likelier than usual.", "The gap of a halide in r²SCAN is typically 25 to 35% too narrow, by our tests.", "With spin–orbit coupling a gap in r²SCAN is usually too narrow, so it needn't be nearer the real one than the gap without."], "caution": "Some of these results are doubtful; see the notes after them.", "values": {"electron_frohlich_coupling": 3.77, "electron_polaron_binding_meV": 155, "electron_polaron_mass_m_e": 1.0, "hole_frohlich_coupling": 11.6, "hole_polaron_binding_meV": null, "hole_polaron_mass_m_e": null, "mean_longitudinal_polar_phonon_meV": 39}, "structure": {"cell": {"a": 6.391}, "sites": [["Ra", "4a", 0, 0, 0], ["F", "8c", 0.25, 0.25, 0.25]], "relaxed_in": "r²SCAN", "starting_structure": "a measured one from the Crystallography Open Database"}, "ground_state": {"method": "r²SCAN", "program": "dft", "energy_above_hull_meV_per_atom": 0, "magnetic_order": "none"}, "notes_on_the_results": {"notes": ["ε∞ is 2.29 and ε₀ is 7.75, and 1/ε∞ − 1/ε₀, as a mean over directions, is 0.307. The longitudinal polar modes that screen most lie at about 39 meV.", "Electrons, at Γ: the conductivity mass is 0.43, and α uses ⟨√m⟩² = 0.43. Summed over the polar modes, α is 3.77, and with a mean phonon of 39 meV the length √(ħ/2mω) is 15.1 Å. The polaron is bound by 155 meV, and its mass is 1.0.", "Holes, at a point near k = (0.48, 0.48, 0): the conductivity mass is 3.8, and α uses ⟨√m⟩² = 4.1. Summed over the polar modes, α is 11.57, and with a mean phonon of 39 meV the length √(ħ/2mω) is 4.9 Å. The polaron is bound by 663 meV, and its mass is 1300. The polaron's binding and mass count as no value, since so strongly coupled a carrier may well trap itself and hop, which a large polaron's model doesn't describe."]}, "run_times": {"this_property": ["r²SCAN DFPT Γ-point phonons, permittivity and Born charges with their ground state (3 atoms, 5×5×5 k-mesh): 27 s on 4 vCPUs (Intel Xeon).", "r²SCAN single point with band energies, 3 runs (3 atoms, 5×5×5 k-mesh): from 2 s (bands at 1 k-point) to 6 s (bands at 99 k-points) on 4 vCPUs (Intel Xeon), summing to 13 s.", "Together these used 2.7 vCPU-minutes."]}}